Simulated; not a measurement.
{"formula": "MoPd5Ag2", "space_group": "I4/mmm", "property": "plasma frequency and Fermi velocity", "method": {"name": "r²SCAN", "program": "The DFT code and BoltzTraP2 26.3.1", "known_error": "In our tests on 28 metals, its plasma frequencies missed the measured ones by 13% in the median and were mostly too high, most of all in the magnets Fe and FeSn, at 1.7 and 2.6 times the measured."}, "notes": ["BoltzTraP2 interpolated the bands from 1035 irreducible k-points. The sums over the Fermi surface are at 300 K, without spin–orbit coupling. The plasma frequency is Drude's, unscreened. All electrons are taken to have one mean free path λ, which isn't calculated. Correlations that make electrons heavier are left out.", "These are the figures of the magnetic order that is given, and can change much with that order.", "The remaining notes are on the crystal's structure and ground state.", "r²SCAN can give a metal moments that are too large, or that the real one lacks, and can choose the wrong order."], "values": {"plasma_frequency_eV": 3.44, "rms_fermi_velocity_1e5_m_per_s": 3.38, "resistivity_times_mean_free_path_1e-16_ohm_m2": 15.8, "lowest_plasma_frequency_eV": 2.68, "highest_plasma_frequency_eV": 3.77, "resistivity_times_mean_free_path_along_best_axis_1e-16_ohm_m2": 13.6, "resistivity_times_mean_free_path_along_worst_axis_1e-16_ohm_m2": 23.1}, "structure": {"cell": {"a": 3.967, "c": 15.731}, "sites": [["Mo", "2a", 0, 0, 0], ["Pd", "2b", 0, 0, 0.5], ["Pd", "8g", 0, 0.5, 0.118], ["Ag", "4e", 0, 0, 0.2523]], "relaxed_in": "r²SCAN", "starting_structure": "a calculated one from the Alexandria database"}, "ground_state": {"method": "r²SCAN", "program": "dft", "energy_above_hull_meV_per_atom": 31, "magnetic_order": "antiferromagnetic"}, "notes_on_the_results": {"notes": ["The plasma frequency is 3.77 eV in the ab plane and 2.68 along c, with a root mean square of 3.44. On their own k-mesh, these sums have 0.61 states per eV and atom at the Fermi level.", "The resistivity times λ is 13.6 × 10⁻¹⁶ Ω m² in the ab plane and 23.1 along c, with a harmonic mean of 15.8."]}, "run_times": {"this_property": ["r²SCAN single point with band energies, 14 runs (16 atoms, 400 k-points, spin-polarised): from 73 s (bands at 160 k-points) to 3.4 min (bands at 259 k-points) on 16 vCPUs (Intel Xeon), summing to 26 min.", "BoltzTraP2, band interpolation and Boltzmann transport, 4 runs (16 atoms, 22 bands): from 5 s (62 irreducible k-points) to 15 s (1,035 irreducible k-points) on 4 vCPUs (Intel Xeon), summing to 36 s.", "Together these used 7.1 vCPU-hours."]}}